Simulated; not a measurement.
{"material": "I4/mmm In(101) on R-3m NaN₃(01-12)", "family": "metals on semiconductors and insulators", "design": {"substrate": "NaN3", "film": "In", "fit": 1}, "method": "One abrupt interface between two stoichiometric slabs in vacuum, at 0 K, with the film strained to the substrate. Indices are on the axes of each space group's standard setting. Each crystal was relaxed beforehand in r²SCAN+rVV10 in VASP. The learned potential PET-MAD ranked its faces and endings, and with D3 chose the arrangement, and but for magnetic metals and some other magnets set the film's thinning and inner displacements and each slab's far face, which DFT holds as they are. r²SCAN+rVV10 in our DFT code (PAW, 480 eV, dipole correction) relaxed up to 6 Å on each side of the interface, and the same atoms of each slab alone, for up to three pairs of endings. The values are those of the pair with the highest work of separation less the cost of its two cuts, which is the potential's less what the bare slabs gain in DFT. Band edges are those of the unstrained bulk crystals in HSE06, plus any spin–orbit shift from r²SCAN in VASP, lined up by the atoms' potentials in each slab's middle, and followed to the interface along any field there.", "check_against_measurements": {"summary": "The barriers were compared with published measurements on 249 pairs, whatever face was measured and with a pair's two barriers related by its measured gap, and were 0.45 eV off for electrons and 0.53 for holes (root mean square), with the largest misses on wide gaps. Their differences between two substrates under one metal beat predicting none, though for electrons only narrowly without the gaps of over 5 eV, but those between two metals on one substrate didn't: they were 0.44 eV off against 0.38, though 70% of those measured at 0.2 eV or more had the right sign. The works were compared with those of 62 pairs, mostly from liquid drops on ceramics or glass and then raised by 28% (the median by which the solid metals' calculated surface energies exceed their liquids' measured surface tensions), and were 0.76 J/m² too high on average, most of all on nitrides, SiC and diamond, and their differences were worse than predicting none (1.04 against 0.54 J/m²). The dipole is unchecked. Where two metals' barriers were calculated to differ by 0.65 eV or more, the measured difference was typically a third of that, so a ranking of metals is the calculation's, and may not hold in real contacts. The 25 electron barriers that were calculated at 0.6 eV or less, with 1.5 eV or more for holes, were 0.5 eV too low on average. About a fifth of the library was added after this comparison: most of its magnets, ordered alloys and semimetals, every crystal of over 24 atoms, and those with Pr, Nd or a noble gas. Eleven electron barriers with those metals, seven of them Cr's, were then 0.77 eV off, or 0.43 without Cr on BN, which was 2.2 eV too low. Three more were stopped unfinished.", "properties": {"electron barrier": {"bar": "missed, with an error in a change of substrate of 0.63 eV, against a bar of 0.40 and 1.31 for predicting no change", "least_change_taken_as_resolved": "0.65 eV"}, "hole barrier": {"bar": "missed, with an error in a change of substrate of 0.80 eV, against a bar of 0.40 and 1.71 for predicting no change", "least_change_taken_as_resolved": "0.8 eV"}}, "failed": {"a barrier's change between two metals on one substrate": "an error of 0.44 eV, against a bar of 0.40 and 0.38 for predicting no change", "work of separation": "an error in a change of 1.04 J/m², against a bar of 0.45 and 0.54 for predicting no change"}}, "warnings": ["Nothing tests how far the two crystals would react in time, or whether this interface could be grown. Other faces, endings or oxygen contents can give very different values."], "caution": "Some of these results are doubtful; see the notes after them.", "substrate": {"formula": "NaN3", "space_group": "R-3m", "face": "(01-12)", "cells_in_the_ending": 1, "outer_planes_before_relaxing": "N, NaN at 0.4 Å, N at 0.9 Å, N at 2.9 Å", "on_the_relaxed_bare_face": "each element's outermost atom lies at a depth of 0.0 Å for N and 0.3 Å for Na", "hse06_gap_eV": 5.24, "r2scan_rvv10_gap_without_spin_orbit_coupling_eV": 4.34, "spin_orbit_coupling_included": false, "bare_ionisation_energy_eV": 5.93, "bare_electron_affinity_eV": 0.69}, "film": {"formula": "In", "space_group": "I4/mmm", "face": "(101)", "cells_in_the_ending": 1, "outer_planes_before_relaxing": "In, In at 2.7 Å", "note": "The lattice lengths are the unstrained crystal's, and the bare levels the strained film's.", "bare_work_function_eV": 3.97}, "fit": "10 cells of In(101) on 5 of NaN₃(01-12), with [3-1-3] along [4-3-11], in 97.3 Å² and 190 atoms; the film is strained by +1.9% and +0.2% in the plane and −1.7% along its normal", "values": {"electron_barrier_eV": 2.6, "hole_barrier_eV": 2.64, "work_of_separation_J_per_m2": 0.26, "shortest_distance_across_A": 2.86, "interface_dipole_eV": 0.68}, "standard_errors": {}, "definitions": {"electron_barrier_eV": "The substrate's conduction edge less the Fermi level.", "hole_barrier_eV": "The Fermi level less the substrate's valence edge.", "work_of_separation_J_per_m2": "The energy to part the interface into two relaxed slabs, with the film still strained.", "shortest_distance_across_A": "The shortest distance between an atom of the substrate and one of the film.", "interface_dipole_eV": "How far joining raises the film's levels against the substrate's, from where a common vacuum level puts them."}, "search": ["the learned potential PET-MAD, with D3's dispersion, relaxed 32 placings, and has a work of separation of 0.30 J/m² for this one", "NaN₃ ends, before relaxing and in one cell of its face, in N, NaN at 0.4 Å, N at 0.9 Å, N at 2.9 Å"], "other_endings": [], "bonding": "shortest distance across 2.86 Å (In–N, the film's atom first); contacts within 1.17 times their covalent radii and 0.7 Å of both atoms' shortest: In–Na 4.1 per nm² at 3.49–3.56 Å", "structure": {"cell_A": [[-7.103, 5.482, 0.0], [-3.551, -10.964, 0.0], [0.0, 0.0, 44.8]], "symbols": "N Na N N N Na N N N Na N N N Na N N N Na N N N Na N N N Na N N N Na N N N Na N N N Na N N N Na N N N Na N N N Na N N N Na N N N Na N N N Na N N N Na N N N Na N N N Na N N N Na N N N Na N N N Na N N N Na N N N Na N N N Na N N N Na N N N Na N N N Na N N N Na N N N Na N N N Na N N N Na N N N Na N N N Na N N N Na N N In In In In In In In In In In In In In In In In In In In In In In In In In In In In In In In In In In In In In In In In In In In In In In In In In In", "substrate_atoms": 140, "positions_from_the_learned_potential_A": [[-5.34, -3.12, 6.77], [-7.11, -1.53, 7.1], [-5.34, -4.25, 7.06], [-5.33, -5.39, 7.36], [-7.11, -1.91, 9.54], [-5.33, -0.27, 9.88], [-7.11, -3.02, 9.93], [-7.1, -4.12, 10.32], [-5.33, -0.77, 12.32], [-7.1, -4.6, 12.76], [-5.33, -1.86, 12.76], [-5.33, -2.95, 13.2], [-7.1, -5.1, 15.17], [-5.33, -3.45, 15.61], [-7.1, -0.71, 15.61], [-7.1, -1.8, 16.06], [-5.33, -3.95, 18.03], [-7.1, -2.3, 18.47], [-5.33, -5.04, 18.47], [-5.33, -0.65, 18.91], [-7.11, -2.77, 20.96], [-5.34, -1.12, 21.3], [-7.11, -3.87, 21.36], [-7.11, -4.97, 21.77], [-5.34, -1.58, 23.93], [-7.12, -5.4, 24.13], [-5.35, -2.69, 24.28], [-5.35, -3.81, 24.66], [-5.34, 2.36, 6.77], [-7.11, 3.95, 7.1], [-5.34, 1.23, 7.06], [-5.33, 0.09, 7.36], [-7.11, 3.57, 9.54], [-8.88, -5.76, 9.88], [-7.11, 2.47, 9.93], [-7.1, 1.36, 10.32], [-8.88, -6.25, 12.32], [-7.1, 0.88, 12.76], [-5.33, 3.62, 12.76], [-5.33, 2.53, 13.2], [-7.1, 0.38, 15.17], [-5.33, 2.03, 15.61], [-7.1, 4.77, 15.61], [-7.1, 3.68, 16.06], [-5.33, 1.53, 18.03], [-7.1, 3.18, 18.47], [-5.33, 0.44, 18.47], [-8.88, -6.14, 18.91], [-7.12, 2.71, 20.95], [-8.89, -6.61, 21.3], [-7.11, 1.61, 21.36], [-7.11, 0.51, 21.77], [-5.35, 3.9, 23.89], [-7.12, 0.09, 24.14], [-5.35, 2.79, 24.25], [-5.35, 1.68, 24.63], [-1.79, -3.12, 6.77], [-3.56, -1.53, 7.1], [-1.79, -4.25, 7.06], [-1.78, -5.39, 7.36], [-3.56, -1.91, 9.54], [-1.78, -0.27, 9.88], [-3.56, -3.02, 9.93], [-3.55, -4.12, 10.32], [-1.78, -0.77, 12.32], [-3.55, -4.6, 12.76], [-1.78, -1.86, 12.76], [-1.78, -2.95, 13.2], [-3.55, -5.1, 15.17], [-1.78, -3.45, 15.61], [-3.55, -0.71, 15.61], [-3.55, -1.8, 16.06], [-1.78, -3.95, 18.03], [-3.55, -2.3, 18.47], [-1.78, -5.04, 18.47], [-1.78, -0.65, 18.91], [-3.56, -2.77, 20.96], [-1.78, -1.12, 21.3], [-3.56, -3.87, 21.37], [-3.56, -4.97, 21.77], [-1.79, -1.57, 23.91], [-3.58, -5.4, 24.14], [-1.8, -2.69, 24.27], [-1.8, -3.8, 24.64], [-5.34, -8.6, 6.77], [-7.11, -7.02, 7.1], [-1.79, 1.23, 7.06], [-1.78, 0.09, 7.36], [-7.11, -7.39, 9.54], [-5.33, -5.76, 9.88], [-3.56, 2.47, 9.93], [-3.55, 1.36, 10.32], [-5.33, -6.25, 12.32], [-3.55, 0.88, 12.76], [-5.33, -7.34, 12.76], [-5.33, -8.44, 13.2], [-3.55, 0.38, 15.17], [-5.33, -8.93, 15.61], [-7.1, -6.19, 15.61], [-7.1, -7.29, 16.06], [-5.33, -9.43, 18.03], [-7.1, -7.78, 18.47], [-1.78, 0.44, 18.47], [-5.33, -6.14, 18.91], [-3.56, 2.7, 20.95], [-5.34, -6.61, 21.31], [-3.56, 1.61, 21.36], [-3.56, 0.51, 21.77], [-5.34, -7.06, 23.9], [-3.56, 0.09, 24.14], [-5.34, -8.17, 24.26], [-5.34, -9.29, 24.63], [-8.89, -3.12, 6.77], [-3.56, -7.02, 7.1], [-8.89, -4.25, 7.06], [-8.88, -5.39, 7.36], [-3.56, -7.39, 9.54], [-8.88, -0.27, 9.88], [-3.56, -8.5, 9.93], [-3.55, -9.61, 10.32], [-8.88, -0.77, 12.32], [-3.55, -10.08, 12.76], [-8.88, -1.86, 12.76], [-8.88, -2.95, 13.2], [-3.55, -10.58, 15.17], [-8.88, -3.45, 15.61], [-3.55, -6.19, 15.61], [-3.55, -7.29, 16.06], [-8.88, -3.95, 18.03], [-3.55, -7.78, 18.47], [-8.88, -5.04, 18.47], [-8.88, -0.65, 18.91], [-3.56, -8.26, 20.95], [-8.89, -1.12, 21.31], [-3.56, -9.35, 21.36], [-3.56, -10.45, 21.77], [-8.89, -1.58, 23.93], [-3.57, -10.88, 24.13], [-8.89, -2.68, 24.29], [-8.89, -3.8, 24.66], [-7.06, 5.33, 38.03], [-7.63, 3.48, 35.35], [-1.82, -0.55, 32.77], [-7.0, 5.32, 30.23], [-9.02, -4.05, 27.29], [-3.15, 0.95, 38.03], [-3.73, -0.91, 35.35], [-5.01, 0.54, 32.77], [-3.14, 0.86, 30.14], [-5.27, -9.5, 27.33], [-6.35, 2.04, 38.03], [-6.92, 0.19, 35.35], [-8.21, 1.64, 32.77], [-6.33, 1.98, 30.14], [-5.17, 1.47, 27.27], [-2.44, -2.34, 38.03], [-3.02, -4.19, 35.35], [-4.3, -2.75, 32.77], [-2.33, -2.47, 30.15], [-7.08, 4.1, 27.47], [-5.64, -1.25, 38.03], [-6.21, -3.1, 35.35], [-7.5, -1.65, 32.77], [-5.5, -1.35, 30.17], [-3.59, -1.3, 27.53], [-8.83, -0.15, 38.03], [-9.41, -2.0, 35.35], [-3.59, -6.04, 32.77], [-8.74, -0.3, 30.13], [-7.14, -1.21, 27.5], [-4.92, -4.54, 38.03], [-5.5, -6.39, 35.35], [-6.79, -4.94, 32.77], [-4.75, -4.69, 30.17], [-1.79, -4.0, 27.27], [-8.12, -3.44, 38.03], [-8.7, -5.29, 35.35], [-9.98, -3.84, 32.77], [-7.93, -3.54, 30.15], [-5.55, -3.96, 27.27], [-4.21, -7.82, 38.03], [-4.79, -9.68, 35.35], [-6.08, -8.23, 32.77], [-4.17, -7.99, 30.19], [-3.6, -6.67, 27.5], [-7.41, -6.73, 38.03], [-4.44, 2.38, 35.35], [-5.72, 3.83, 32.77], [-7.36, -6.82, 30.27], [-7.11, -6.76, 27.34]], "relaxed_positions_A": [[-5.34, -3.12, 6.77], [-7.11, -1.53, 7.1], [-5.34, -4.25, 7.06], [-5.33, -5.39, 7.36], [-7.11, -1.91, 9.54], [-5.33, -0.27, 9.88], [-7.11, -3.02, 9.93], [-7.1, -4.12, 10.32], [-5.33, -0.77, 12.32], [-7.1, -4.6, 12.76], [-5.33, -1.86, 12.76], [-5.33, -2.95, 13.2], [-7.1, -5.1, 15.17], [-5.33, -3.45, 15.61], [-7.1, -0.71, 15.61], [-7.1, -1.8, 16.06], [-5.33, -3.95, 18.03], [-7.1, -2.3, 18.47], [-5.33, -5.04, 18.47], [-5.33, -0.65, 18.91], [-7.1, -2.74, 20.92], [-5.33, -1.11, 21.33], [-7.1, -3.85, 21.3], [-7.1, -4.96, 21.68], [-5.33, -1.47, 23.81], [-7.1, -5.33, 24.12], [-5.33, -2.6, 24.11], [-5.33, -3.73, 24.45], [-5.34, 2.36, 6.77], [-7.11, 3.95, 7.1], [-5.34, 1.23, 7.06], [-5.33, 0.09, 7.36], [-7.11, 3.57, 9.54], [-8.88, -5.76, 9.88], [-7.11, 2.47, 9.93], [-7.1, 1.36, 10.32], [-8.88, -6.25, 12.32], [-7.1, 0.88, 12.76], [-5.33, 3.62, 12.76], [-5.33, 2.53, 13.2], [-7.1, 0.38, 15.17], [-5.33, 2.03, 15.61], [-7.1, 4.77, 15.61], [-7.1, 3.68, 16.06], [-5.33, 1.53, 18.03], [-7.1, 3.18, 18.47], [-5.33, 0.44, 18.47], [-8.88, -6.14, 18.91], [-7.1, 2.73, 20.92], [-8.87, -6.6, 21.32], [-7.1, 1.62, 21.31], [-7.11, 0.52, 21.69], [-5.31, 4.01, 23.79], [-7.1, 0.15, 24.14], [-5.31, 2.87, 24.06], [-5.31, 1.74, 24.37], [-1.79, -3.12, 6.77], [-3.56, -1.53, 7.1], [-1.79, -4.25, 7.06], [-1.78, -5.39, 7.36], [-3.56, -1.91, 9.54], [-1.78, -0.27, 9.88], [-3.56, -3.02, 9.93], [-3.55, -4.12, 10.32], [-1.78, -0.77, 12.32], [-3.55, -4.6, 12.76], [-1.78, -1.86, 12.76], [-1.78, -2.95, 13.2], [-3.55, -5.1, 15.17], [-1.78, -3.45, 15.61], [-3.55, -0.71, 15.61], [-3.55, -1.8, 16.06], [-1.78, -3.95, 18.03], [-3.55, -2.3, 18.47], [-1.78, -5.04, 18.47], [-1.78, -0.65, 18.91], [-3.55, -2.75, 20.92], [-1.77, -1.11, 21.33], [-3.55, -3.85, 21.31], [-3.56, -4.96, 21.69], [-1.76, -1.47, 23.8], [-3.56, -5.33, 24.14], [-1.77, -2.6, 24.09], [-1.78, -3.73, 24.41], [-5.34, -8.6, 6.77], [-7.11, -7.02, 7.1], [-1.79, 1.23, 7.06], [-1.78, 0.09, 7.36], [-7.11, -7.39, 9.54], [-5.33, -5.76, 9.88], [-3.56, 2.47, 9.93], [-3.55, 1.36, 10.32], [-5.33, -6.25, 12.32], [-3.55, 0.88, 12.76], [-5.33, -7.34, 12.76], [-5.33, -8.44, 13.2], [-3.55, 0.38, 15.17], [-5.33, -8.93, 15.61], [-7.1, -6.19, 15.61], [-7.1, -7.29, 16.06], [-5.33, -9.43, 18.03], [-7.1, -7.78, 18.47], [-1.78, 0.44, 18.47], [-5.33, -6.14, 18.91], [-3.54, 2.73, 20.92], [-5.32, -6.59, 21.32], [-3.55, 1.62, 21.3], [-3.55, 0.51, 21.68], [-5.32, -6.94, 23.79], [-3.53, 0.14, 24.13], [-5.31, -8.09, 24.05], [-5.31, -9.22, 24.33], [-8.89, -3.12, 6.77], [-3.56, -7.02, 7.1], [-8.89, -4.25, 7.06], [-8.88, -5.39, 7.36], [-3.56, -7.39, 9.54], [-8.88, -0.27, 9.88], [-3.56, -8.5, 9.93], [-3.55, -9.61, 10.32], [-8.88, -0.77, 12.32], [-3.55, -10.08, 12.76], [-8.88, -1.86, 12.76], [-8.88, -2.95, 13.2], [-3.55, -10.58, 15.17], [-8.88, -3.45, 15.61], [-3.55, -6.19, 15.61], [-3.55, -7.29, 16.06], [-8.88, -3.95, 18.03], [-3.55, -7.78, 18.47], [-8.88, -5.04, 18.47], [-8.88, -0.65, 18.91], [-3.55, -8.23, 20.92], [-8.88, -1.11, 21.32], [-3.54, -9.34, 21.3], [-3.53, -10.45, 21.68], [-8.89, -1.46, 23.8], [-3.53, -10.82, 24.12], [-8.87, -2.6, 24.1], [-8.85, -3.72, 24.43], [-6.86, 5.17, 38.04], [-7.44, 3.32, 35.36], [-1.63, -0.71, 32.78], [-6.96, 5.46, 30.06], [-8.98, -3.84, 27.28], [-2.96, 0.79, 38.04], [-3.54, -1.06, 35.36], [-4.82, 0.39, 32.78], [-3.14, 0.96, 30.02], [-5.1, -9.55, 27.33], [-6.15, 1.89, 38.04], [-6.73, 0.03, 35.36], [-8.02, 1.48, 32.78], [-6.36, 2.05, 30.05], [-5.04, 1.53, 27.31], [-2.25, -2.5, 38.04], [-2.83, -4.35, 35.36], [-4.11, -2.9, 32.78], [-2.3, -2.3, 30.12], [-6.79, 4.13, 27.34], [-5.44, -1.4, 38.04], [-6.02, -3.26, 35.36], [-7.31, -1.81, 32.78], [-5.5, -1.24, 30.09], [-3.62, -1.26, 27.45], [-8.64, -0.31, 38.04], [-9.22, -2.16, 35.36], [-3.4, -6.19, 32.78], [-8.8, -0.24, 30.07], [-7.12, -0.97, 27.47], [-4.73, -4.69, 38.04], [-5.31, -6.55, 35.36], [-6.6, -5.1, 32.78], [-4.76, -4.56, 30.12], [-1.81, -3.84, 27.34], [-7.93, -3.6, 38.04], [-8.51, -5.45, 35.36], [-9.79, -4.0, 32.78], [-7.91, -3.44, 30.12], [-5.69, -3.8, 27.3], [-4.02, -7.98, 38.04], [-4.6, -9.83, 35.36], [-5.89, -8.39, 32.78], [-4.22, -7.89, 30.08], [-3.63, -6.51, 27.42], [-7.22, -6.89, 38.04], [-4.25, 2.23, 35.36], [-5.53, 3.67, 32.78], [-7.43, -6.72, 30.18], [-6.86, -6.78, 27.29]], "largest_force_eV_per_A": 0.235}, "notes_on_the_results": {"known_limit": "Against measurements of liquid metals on crystals with a gap, this method's works of separation did worse than predicting no change. They are those of ideal, clean faces, and can be many times the measured ones, above all on diamond, SiC and nitrides. Our DFT code often warns that a k-mesh, which is shifted off Γ, lacks the crystal's symmetry. For 107 bulk crystals with that warning, the HSE06 gaps were within 0.1 eV of VASP's. Its effect on the slabs is untested. ", "warnings": ["The joined cell has rearranged, moving an atom of In in In by 2.0 Å, and another search could end elsewhere.", "The calculated cell of In differs in shape from its measured one by over 5%, so the fit and the strains may not be the real crystal's."]}, "run_times": ["structure search with the learned potential PET-MAD and D3 (190 atoms): 699 s on 16 vCPUs (AMD EPYC).", "r²SCAN+rVV10 potentials and edges of a bulk crystal in our DFT code (4 atoms): 3 s on 16 vCPUs (AMD EPYC).", "HSE06 band edges of a bulk crystal in our DFT code (4 atoms): 7 s on 16 vCPUs (AMD EPYC).", "r²SCAN+rVV10 relaxation of a slab in our DFT code, 3 runs (50 to 190 atoms): 87 to 1,193 s each on 16 vCPUs (AMD EPYC, Intel Xeon).", "r²SCAN+rVV10 single point of a slab in our DFT code (190 atoms): 246 s on 60 vCPUs (Intel Xeon).", "r²SCAN+rVV10 single point of a slab in our DFT code, 2 runs (50 to 140 atoms): 29 to 152 s each on 16 vCPUs (Intel Xeon)."]}